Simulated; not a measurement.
{"formula": "Sc5Mg2Ni2Au", "space_group": "P4/mbm", "property": "relaxed structure and formation energy", "method": {"name": "r²SCAN", "program": "our DFT code", "known_error": "On alloys and other crystals with few anions or none in our tests, it missed measured formation enthalpies by 0.05 eV per atom and volumes by 1.5% on average. Its competing phases and elements may have used any of our builds. Put on one zero, their energies agreed within 0.13 meV per atom in nine of ten, but about one magnetic run in fifty ended in another state."}, "notes": ["A learned potential took the relaxation's first steps, and DFT finished it. No distortion of lower symmetry was looked for, except any that an order of spins or orbitals brings, so the crystal may be unstable against one.", "The values with spin–orbit coupling rest on a further run, with no atom moved. All the others leave it out. In our tests on six compounds, our DFT code and VASP differed by 0.01 eV per atom on average in the coupling's effect on the formation energy.", "The hull is built from a list of measured and predicted phases of these elements, in the same method. Most of those were relaxed by a learned potential and then loosely by DFT, which in a few left the potential's cell as it was.", "In our tests the cohesive energies of 22 transition metals missed by 0.4 eV per atom on average, and a compound carries its elements' errors in proportion.", "The states at the Fermi level are averaged over about 0.1 eV.", "A label such as Sc1 counts that element's sites, in the structure's order.", "Our list of phases has no other structure of this formula, so none was compared."], "structure": {"cell": {"a": 11.009, "c": 3.31}, "sites": [["Sc", "2c", 0, 0.5, 0.5], ["Sc", "8j", 0.0711, 0.2043, 0.5], ["Mg", "4g", 0.1741, 0.6741, 0], ["Ni", "4g", 0.3697, 0.8697, 0], ["Au", "2a", 0, 0, 0]], "relaxed_in": "r²SCAN", "before_relaxation": {"source": "a calculated one from the Alexandria database", "space_group": "P4/mbm", "cell": {"a": 10.968, "c": 3.386}, "sites": [["Sc", "2c", 0, 0.5, 0.5], ["Sc", "8j", 0.0723, 0.2041, 0.5], ["Mg", "4g", 0.1733, 0.6733, 0], ["Ni", "4g", 0.3694, 0.8694, 0], ["Au", "2a", 0, 0, 0]]}}, "values": {"formation_energy_eV_per_atom": -0.404, "energy_above_hull_meV_per_atom": 16, "cohesive_energy_eV_per_atom": 4.03, "band_gap_eV": 0.0, "states_at_fermi_level_per_eV_per_atom": 0.63, "unenhanced_sommerfeld_coefficient_mJ_per_K2_per_mol_of_atoms": 1.48, "density_g_per_cm3": 4.87, "volume_Å3_per_atom": 20.06, "magnetic_order": "none", "formation_energy_with_spin_orbit_eV_per_atom": -0.414, "band_gap_with_spin_orbit_eV": 0.0, "states_at_fermi_level_with_spin_orbit_per_eV_per_atom": 0.65, "dimensions_of_bonding": 3, "is_polar": false, "nearest_neighbours_Å": {"Sc–Ni": 2.55, "Sc–Au": 2.9, "Mg–Ni": 3.05}, "neighbours": {"Sc1": "4 Ni at 2.62 Å, 4 Mg at 3.18 Å and 6 Sc (2 at 3.31 and 4 at 3.35 Å)", "Sc2": "2 Ni at 2.55 Å (81° apart), 2 Au at 2.90 Å, 4 Mg (2 at 3.27 and 2 at 3.44 Å) and 5 Sc (2 at 3.31, 1 at 3.35 and 2 at 3.37 Å)", "Mg": "3 Ni (1 at 3.05 and 2 at 3.39 Å), 10 Sc (2 at 3.18, 4 at 3.27 and 4 at 3.44 Å) and 2 Mg at 3.31 Å", "Ni": "6 Sc (4 at 2.55 and 2 at 2.62 Å), 3 Mg (1 at 3.05 and 2 at 3.39 Å) and 2 Ni at 3.31 Å", "Au": "8 Sc at 2.90 Å and 2 Au at 3.31 Å"}, "lowest_mixture_of_other_formulas": [{"formula": "Sc9Mg5Ni4", "space_group": "P4/mmm", "share_of_atoms": 0.36, "formation_energy_eV_per_atom": -0.255, "structure_is_by_analogy": true}, {"formula": "Sc2Au", "space_group": "Pnma", "share_of_atoms": 0.3, "formation_energy_eV_per_atom": -0.715, "structure_is_from": "the Materials Project"}, {"formula": "Sc2Mg3Ni2", "space_group": "Cmmm", "share_of_atoms": 0.233, "formation_energy_eV_per_atom": -0.274, "structure_is_by_analogy": true}, {"formula": "ScNi", "space_group": "Pm-3m", "share_of_atoms": 0.107, "formation_energy_eV_per_atom": -0.466, "structure_is_from": "the Materials Project"}], "energy_above_that_mixture_meV_per_atom": 16}, "notes_on_the_results": {"notes": ["The formation energy is relative to hcp Sc (ferromagnetic in r²SCAN, unlike the real metal; the moments lower that metal by about 40 meV per Sc atom), hcp Mg, ferromagnetic fcc Ni and fcc Au.", "No lower state came from starting with parallel or opposed spins."]}, "run_times": {"relaxation_and_ground_state": ["The learned potential PET-OMat, first guess at the structure, which DFT may not use (20 atoms): 18 s on 4 vCPUs (AMD EPYC).", "Our DFT code, r²SCAN single point, 2 runs (20 atoms): 28 s (108 k-points, light settings) and 36 s (32 k-points, spin-polarised) on 4 vCPUs (Intel Xeon).", "Our DFT code, r²SCAN single point, 11 runs: from 10 s (20 atoms, 256 k-points) to 35 s (20 atoms, 108 k-points, spin-polarised, light settings) on 16 vCPUs, summing to 4.0 min.", "Our DFT code, r²SCAN relaxation, 2 runs (20 atoms): 9 s (108 k-points, 5 steps) and 19 s (256 k-points, 4 steps) on 16 vCPUs (AMD EPYC).", "Our DFT code, r²SCAN single point with band energies (20 atoms, 108 k-points, bands at 84 k-points): 34 s on 16 vCPUs (Intel Xeon).", "Our DFT code, r²SCAN single point with density of states (20 atoms, 81 k-points, 648-point k-mesh for the density of states): 21 s on 16 vCPUs (Intel Xeon).", "Our DFT code, r²SCAN+SOC single point with density of states (20 atoms, 81 k-points, 648-point k-mesh for the density of states): 2.1 min on 16 vCPUs (Intel Xeon).", "Together these used 2.1 vCPU-hours."]}}